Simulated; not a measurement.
{"formula": "Bi3Te2S", "space_group": "P-3m1", "property": "dilute substitutional solute", "of": {"solute": "Cu"}, "method": {"name": "r²SCAN+rVV10 supercell, relaxed in a fixed cell and corrected for its strain", "program": "dft", "known_error": "In pure non-magnetic metals, plain r²SCAN missed 22 measured heats of solution by 0.13 eV on average and up to 0.5, 32 changes of volume by 0.6 Å³ and up to 3.8, with transition metals' the worst, and 18 bindings with a vacancy by 0.07 eV and up to 0.2, and all three heats at saturation were 0.3 to 0.7 eV too high; no compound was checked."}, "notes": ["One atom of Cu took the place of one of Bi or S or Te in a supercell of 84 atoms that repeats every 11.4 Å, and the atoms were relaxed in the fixed cell. Each of six unlike sites was calculated.", "An element's sites are numbered in the order in which the structure lists them.", "The values leave out spin–orbit coupling.", "The remaining notes are on the crystal's structure and ground state.", "The ground state's two gaps alone don't show whether spin–orbit coupling has inverted the bands."], "caution": "Some of these results are doubtful; see the notes after them.", "values": {"heat_of_solution_from_its_element_eV": null, "heat_of_solution_at_saturation_eV": null, "change_of_volume_Å3_per_solute_atom": null}, "structure": {"cell": {"a": 4.317, "c": 24.045}, "sites": [["Bi", "2c", 0, 0, 0.1038], ["Bi", "2d", "1/3", "2/3", 0.2764], ["Bi", "2d", "1/3", "2/3", 0.5354], ["Te", "2c", 0, 0, 0.3502], ["Te", "2d", "1/3", "2/3", 0.8092], ["S", "2d", "1/3", "2/3", 0.0529]], "relaxed_in": "r²SCAN+rVV10", "starting_structure": "a calculated one from the Materials Project"}, "ground_state": {"method": "r²SCAN+rVV10", "program": "dft", "energy_above_hull_meV_per_atom": 53, "magnetic_order": "none"}, "notes_on_the_results": {"notes": ["With the Cu on Bi2 or Bi1, a check fails. It seems to shift the Fermi level of so small a supercell, which can make its energy far too high. So the numbers below are only as calculated, and none counts as a value.", "Its heat of solution on Bi2 is 0.59 eV, counted from fcc Cu (space group Fm-3m). By these energies the host lies above a mixture of other phases, and so can't grow in equilibrium. The conditions that those would set stand in for its growth, with a chemical potential, counted from the element at 0 K, of 0.00 eV for Bi. The heat would be 0.77 eV on Bi1, 1.10 eV on S, 1.81 eV on Te2, 1.89 eV on Te1 and 1.91 eV on Bi3. None of the compounds of Cu that were calculated would form first in that growth, so the heat at saturation is the same. The higher the heat at saturation, the less dissolves. The host lies 53 meV per atom above its competing phases of other formulas, and is taken as level with them for the chemical potentials, which is a convention: setting them by the host and some of those phases could move a heat by many times that much.", "With the Cu on Bi2, relaxing moves the nearest atoms: 6 Te by 0.04 Å inwards on average. The Cu ends 1.32 Å off the site, and as nearest neighbours has 3 Te at 2.51 Å. By the cell's stress and the host's bulk modulus, each atom of Cu would shrink the crystal by 10.6 Å³, or 33% of a mean atom's volume. The Cu has next to no moment.", "On S the Cu would change the volume by −5.2 Å³, ends 0.73 Å off the site, and has 2 S at 2.41 Å. On Te2 it would change the volume by −8.4 Å³, and has 6 Bi at 2.77 to 3.25 Å.", "With the Cu on Te1, a check fails. It seems to shift the Fermi level of so small a supercell, which can make its energy far too high. That bears only on a much dearer site's figure.", "No site between the atoms was calculated. Each cell was relaxed again after the Cu had been pushed 0.3 Å off its place, so that no symmetry could hold it. That gained no more than 0.02 eV. A lower form may still have been missed. Zero-point motion and the entropy of vibrations are left out.", "Only the neutral solute was calculated. The host's bands only touch or overlap slightly, so the real crystal may have a gap, and a charged solute may then cost less.", "The remaining notes are on the crystal's structure and ground state.", "Another structure of this formula, one built by analogy with a form of Bi₃Te₂Se, in space group P-3m1 too but with its atoms arranged differently, lies 48 meV per atom below the crystal.", "The ground state's bands, in r²SCAN+rVV10, touch or overlap only slightly, and that functional can close a real gap."]}, "run_times": {"this_property": ["Choice of a supercell: 1 s on 16 vCPUs (AMD EPYC).", "r²SCAN+rVV10 single point (12 atoms, 168 k-points): 24 s on 16 vCPUs (AMD EPYC).", "r²SCAN+rVV10 single point, 14 runs: from 18 s (12 atoms, 168 k-points) to 6.7 min (84 atoms, 24 k-points, spin-polarised) on 16 vCPUs (AMD EPYC), summing to 35 min.", "r²SCAN+rVV10 relaxation in a fixed cell, 19 runs (84 atoms, 4 k-points): from 61 s (5 steps) to 3.2 min (13 steps) on 16 vCPUs (AMD EPYC), summing to 37 min.", "Together these used 19 vCPU-hours.", "Its runs, timed or not, include those on the perfect crystal, but not any shared ones behind its elements' energies and its competing phases."]}}